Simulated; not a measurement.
{"formula": "BaPtSb", "space_group": "P-6m2", "property": "electron–phonon coupling and superconductivity", "method": {"name": "Harmonic phonons and their coupling to the electrons by linear response in r²SCAN, without spin–orbit coupling, and then the isotropic Eliashberg equations, with an assumed μ* of 0.13, the conventional value (arXiv:cond-mat/9604124), which we take at the phonons' root mean square energy", "program": "dft", "known_error": "In our tests on 39 superconductors it gave 0.3 to 5.5 times the measured transition temperature, and typically 1.3 times, on 20 its λ was typically 1.5 times the value inferred from experiment, and a few metals that hardly superconduct, or don't, got transitions of up to 12 K."}, "notes": ["The mesh of phonons stands for a supercell 14 Å wide. The electrons' smearing of 0.4 eV, with which the phonons were calculated, can hide a weak charge-density wave. For the sums over the Fermi surface, the phonons and their coupling were interpolated onto a much denser mesh.", "Spin–orbit coupling is left out, which may matter with Pt.", "Our own script gets the gap at 0 K, which is Δ and not 2Δ, from the isotropic transition by Mitrović's fit, the coherence length from that gap, and the penetration depth from λ and the plasma energy, as means over directions for a crystal without defects."], "caution": "Some of these results are doubtful; see the notes after them.", "values": {"electron_phonon_coupling_lambda": 0.67, "lambda_by_the_element_that_moves": {"Ba": 0.19, "Pt": 0.26, "Sb": 0.21}, "three_lowest_branches_share_of_lambda_percent": 66, "most_strongly_coupled_share_of_the_zone_that_gives_half_of_lambda_percent": 39, "superconducting_temperature_K": 1.8, "superconducting_temperature_at_other_mu_star_K": {"0.10": 2.5, "0.16": 1.3}, "superconducting_temperature_anisotropic_K": 1.9, "superconducting_temperature_by_mcmillans_formula_K": 2.0, "superconducting_temperature_by_allen_and_dynes_formula_K": 2.1, "superconducting_gap_meV": 0.28, "gap_spread_percent": 40, "london_penetration_depth_nm": 59, "coherence_length_nm": 270, "sommerfeld_coefficient_with_phonon_enhancement_mJ_per_K2_per_mol_of_formula_units": 6.8, "states_of_both_spins_at_fermi_level_per_eV_per_atom": 0.57, "plasma_energy_eV": 4.3, "root_mean_square_fermi_speed_1e6_m_per_s": 0.61, "coupling_weighted_logarithmic_mean_phonon_energy_meV": 7.5, "coupling_weighted_root_mean_square_phonon_energy_meV": 9.2, "lambda_times_mean_square_phonon_energy_meV2": 56, "phonon_energy_below_which_half_of_lambda_lies_meV": 6.4, "highest_phonon_energy_meV": 22}, "measured": ["The measured superconducting critical temperature is 1.64 K, by heat capacity, on single crystals (Kudo et al., arXiv:1809.00756, 2018).", "The measured Sommerfeld coefficient is 6.86 mJ/K² per mole of formula units, by heat capacity, on single crystals (Kudo et al., arXiv:1809.00756, 2018).", "A measured coefficient includes the enhancement of the electrons' mass by phonons and by spin fluctuations.", "Measured: Sommerfeld coefficient 2.29 mJ/(K² mol of atoms) (by heat capacity, on single crystals)."], "structure": {"cell": {"a": 4.554, "c": 4.896}, "sites": [["Ba", "1a", 0, 0, 0], ["Pt", "1d", "1/3", "2/3", 0.5], ["Sb", "1f", "2/3", "1/3", 0.5]], "relaxed_in": "r²SCAN+rVV10", "starting_structure": "a calculated one from the Materials Project"}, "ground_state": {"method": "r²SCAN+rVV10", "program": "dft", "energy_above_hull_meV_per_atom": 0, "magnetic_order": "none"}, "notes_on_the_results": {"notes": ["The values aren't for the structure given, but for the one to which it relaxes again in r²SCAN without dispersion forces, where its volume is 1.9% larger.", "The density of states is averaged over much less than 0.1 eV, and a mean over that range differs from it.", "The anisotropic transition temperature is from equations that let the gap vary over the Fermi surface, and follow the density of states away from the Fermi level. At a quarter of that temperature, the middle 90% of the states at the Fermi level have gaps of 0.25 to 0.36 meV, a spread of 40% of their mean.", "With an eighth of the points on the mesh for the Fermi surface, λ comes out 2% higher, and the transition 0.1 K higher. The full mesh's density of states is within 3% of the converged one. The phonons' own mesh wasn't refined. The phonons were calculated directly at none of the wavevectors that would double the primitive cell, so an instability there could be missed.", "The remaining notes are on the crystal's structure and ground state.", "Only estimates put some other structures of this formula higher, so one may still be lower. They rest partly on a stored DFT result in the DFT code's r²SCAN, shifted by a fit to the scale of the DFT code's r²SCAN+rVV10, and partly on a structure that a learned potential relaxed, and DFT didn't."]}, "run_times": {"this_property": ["r²SCAN single point (3 atoms, 5×5×5 k-mesh): 5 s on 4 vCPUs (AMD EPYC).", "r²SCAN relaxation (3 atoms, 8×8×8 k-mesh, 5 steps): 10 s on 4 vCPUs (AMD EPYC).", "r²SCAN relaxation (3 atoms, 3,150 k-points, 3 steps): 14 s on 16 vCPUs (AMD EPYC).", "r²SCAN DFPT electron–phonon coupling with its ground state, Boltzmann resistivity and Eliashberg equations (3 atoms, 9×9×9 k-mesh, 3×3×3 q-mesh, 22×22×22 fine k- and q-mesh): 16 min on 16 vCPUs (AMD EPYC).", "Together these used 4.4 vCPU-hours."]}}